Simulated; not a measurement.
{"formula": "ZrAl2Ge2", "space_group": "Cmcm", "property": "optical response and colour of a metal", "method": {"name": "r²SCAN", "program": "dft", "known_error": "In our tests on 21 metals, its reflectance near 633 nm missed the measured one by 4 percentage points in the median, but by 19 to 28 in copper, TiN and AuAl₂, and in an earlier test by 38 in VN."}, "notes": ["The spectrum is that of independent particles, without local fields or spin–orbit coupling. The free electrons' damping isn't calculated, but taken as 0.1 eV. The transitions between bands are smeared by 0.1 eV, and their lifetimes, which would smooth peaks and dips, are left out.", "A reflectance is a flat surface's at normal incidence, and the colour is that of its mirror reflection in daylight. They and ε are means over polarisations. The film is free-standing and has that mean ε, and the sunlight is AM1.5G. The sphere is far smaller than the wavelength, and a value for a range is a mean over photon energy.", "The lowest plasmon is taken as the first energy at which ε₁ rises through zero with an ε₂ under 2, or under 5 if that zero is sharp. The strongest peak of energy loss can lie far higher. Over 8 eV ε₁ often grazes zero, so the plasmon can be many eV wide, and another zero could have counted. Its energy hasn't been tested against measurement."], "structure": {"cell": {"a": 3.826, "b": 23.693, "c": 3.837}, "sites": [["Zr", "4c", 0, 0.1579, 0.25], ["Al", "4c", 0, 0.5454, 0.25], ["Al", "4c", 0, 0.9554, 0.25], ["Ge", "4c", 0, 0.3746, 0.25], ["Ge", "4c", 0, 0.7499, 0.25]], "relaxed_in": "r²SCAN", "starting_structure": "a calculated one from the Alexandria database"}, "values": {"unscreened_plasma_energy_of_free_electrons_eV": 4.84, "least_unscreened_plasma_energy_over_polarisations_eV": 3.32, "polarisation_of_plasmon_and_onset": "along a", "lowest_plasmon_eV": 17.24, "interband_onset_eV": null, "reflectance_percent": {"450 nm": 63, "550 nm": 61, "633 nm": 60, "650 nm": 59}, "permittivity_at_633_nm": {"ε1": 8.4, "ε2": 39}, "interband_ε2": {"0.5 eV": 86, "0.75 eV": 42, "1 eV": 25, "1.25 eV": 24, "1.5 eV": 29, "2 eV": 38, "3 eV": 29, "5 eV": 8.2}, "colour_CIELAB": {"L*": 82, "a*": 0, "b*": -2, "C*": 2}, "sunlight_absorbed_by_an_opaque_piece_percent": 37, "daylight_through_a_10_nm_film_percent": 11, "width_of_hyperbolic_range_eV": 0.0, "absorption_of_a_small_sphere_in_water_um2_per_um3": {"400 to 700 nm": 7.7, "700 to 1350 nm": 4.2}, "mean_interband_ε2_from_800_to_2500_nm": 35}, "ground_state": {"method": "r²SCAN", "program": "dft", "energy_above_hull_meV_per_atom": 96, "magnetic_order": "none"}, "notes_on_the_results": {"notes": ["The free electrons' plasma energy is 4.84 eV (5.5 along a, 3.3 along b and 5.4 along c). The plasmon is given for light polarised along a, where the crystal conducts best. That polarisation's ε₁ first rises through zero at 1.49 eV, but with an ε₂ of 26 that is too damped to count as a plasmon. The lowest zero that is sharp, or has little loss, is the plasmon at 17.24 eV.", "Up to 8 eV, the mean ε₂ of the transitions between bands has a local peak of 38 at 2.0 eV. For light polarised along a, the ε₂ of the transitions between bands is already over 1 at 0.3 eV, the lowest energy that is looked at, so no onset is given. A clear window, in which it stays under 1 just above the plasmon, is looked for only where the plasmon lies under 5 eV.", "At 633 nm, by axis, ε is 8.0 + 26i along a, 11 + 58i along b and 6.5 + 31i along c. Depending on the polarisation, it reflects 54% along a, 67% along b and 58% along c, a contrast of 13 points.", "The absorption of a small sphere of it in water has no strong, clear peak between 0.5 and 5 eV, but rises to 40 μm² per μm³ by 5 eV. The sphere's plasmon needs ε₁ near −3.5 and a small ε₂.", "From 2.11 eV to 2.80 eV, ε₁ is negative for one polarisation and positive for another, and that is the widest of several such stretches. But to count as hyperbolic it has to be larger in size than ε₂ in both, and no such range is 0.05 eV wide. Within that stretch it comes nearest at 2.43 eV, where ε is 4.4 + 33i along a, −5.5 + 41i along b and 2.5 + 29i along c."]}, "run_times": {"this_property": ["r²SCAN single point with independent-particle optics (10 atoms, 495 k-points, 110 bands, k·p interpolation between the k-points): 1.8 min on 4 vCPUs (AMD EPYC)."]}}